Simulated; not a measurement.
{"formula": "MnSc3S6", "space_group": "R3", "property": "barrier to an atom's migration", "of": {"atom": "S", "mechanism": "interstitial", "path": "the easiest that leads in all three directions"}, "method": {"name": "r²SCAN in a supercell, on paths from nudged elastic bands in the learned potential PET-OMat", "program": "The DFT code, with UPET 0.3.1 and ASE 3.30 for the paths", "known_error": ""}, "notes": ["The barrier is the least energy, above the lowest form of one isolated interstitial, at which the hops that were found join into one network in three directions. The energy to make the interstitial, its binding to other defects, and zero-point motion are left out.", "The potential's own figures, the hops' lengths and the size corrections come from structures that the learned potential PET-OMat relaxed and DFT didn't. The potential was trained on PBE.", "Each energy has its own size correction, for the strain between the defect and its periodic copies, which the potential finds in a cell of 320 atoms.", "PET-OMat takes no spins as input, and learned mostly from parallel ones.", "An element's sites are numbered in the order in which the structure lists them.", "The search follows a limited number of forms and hops, and can miss a lower path.", "Fixed settings of the search for hops, unless a run says otherwise: BFGS relaxes the defect's forms to 0.015 eV/Å or for 150 steps, whichever comes first. Each hop is first relaxed halfway along, in up to 5 of the roomiest ways past the atoms in between. Only hops that may bear on a barrier, and a few more, get a band, by one of those ways. Another way gets one only if its middle lies below that band's top, so a lower way can be missed. A band starts with 5 to 9 images between its ends, and has springs of 1 eV/Å² and the improved tangent. FIRE moves it to 0.3 eV/Å or for 25 steps, and then, with its top image climbing and looser limits for the others, to 0.04 eV/Å or for 80 steps. A band that passes a resting place is split there. A top image that hasn't settled is then moved on its own, by BFGS. A hop is given up if its ends relax to other places, if over 0.12 eV/Å is left on its top image, or if an atom jumps over 2.2 Å between images. In a larger cell BFGS relaxes each form and saddle to 0.01 eV/Å or for 110 steps, with a saddle kept from moving along its unstable mode, or along its band if none is found. It counts as lost there if its fastest atom's distance to one of its 4 nearest neighbours changes by over 0.3 Å. Any band still running 120 minutes into the search is stopped, and so is any relaxation at 180 minutes.", "Fixed settings of the denser bands in PET-OMat: up to 12 hops that still have no saddle, and may decide the easiest path or the barrier that was asked for, get such bands from two starts, and keep the lower. Those have 7 to 35 images between their ends, whatever number the run has set, and springs of 5 eV/Å². FIRE moves them whole for up to 250 steps, and only then do their top images climb, by BFGS. They are given up 220 minutes into the search, and in this potential the search's other two limits on time are 180 minutes longer than usual.", "Fixed settings of DFT's correction of a hop: it takes up to 10 quasi-Newton steps, which start from the potential's force constants and move no atom over 0.2 Å. They end once the next is predicted to change the energy by under 0.02 eV, or 0.06 after the last that is allowed, and that change is added. A saddle whose first forces reach 0.15 eV/Å (rms) is also tested by a step off it, if any step is left.", "The remaining notes are on the crystal's structure and ground state.", "Without a U, r²SCAN can turn an insulating sulfide or selenide with moments into a metal, as r²SCAN did GaV₄S₈ in our tests, though most such metals had no gap in HSE06 either.", "r²SCAN can give a metal moments that are too large, or that the real one lacks, and can choose the wrong order."], "caution": "Some of these results are doubtful; see the notes after them.", "structure": {"cell": {"a": 6.367, "c": 17.399}, "sites": [["Mn", "3a", 0, 0, 0], ["Sc", "3a", 0, 0, 0.191], ["Sc", "3a", 0, 0, 0.4985], ["Sc", "3a", 0, 0, 0.6898], ["S", "9b", 0.0048, 0.6983, 0.0917], ["S", "9b", 0.0114, 0.3587, 0.2613]], "relaxed_in": "r²SCAN", "starting_structure": "a calculated one from the Alexandria database"}, "values": {"barrier_in_all_three_directions_eV": 0.6, "hops_calculated_in_DFT": [{"between": "form B and form B", "atoms_move_by_Å": [1.85, 0.81, 0.81], "saddle_above_the_lowest_form_eV": 0.47}, {"between": "form C and form D", "atoms_move_by_Å": [0.86, 0.84], "saddle_above_the_lowest_form_eV": 0.48}, {"between": "form B and form D", "only_turns_in_place": true, "atoms_move_by_Å": [1.13, 1.1], "saddle_above_the_lowest_form_eV": 0.51}, {"between": "form A and form D", "atoms_move_by_Å": [1.89, 1.32, 1.12], "saddle_above_the_lowest_form_eV": 0.6}], "neighbours_of_the_atom_that_moves_farthest": {"at_the_limiting_saddle": "1 Mn at 2.30 Å, 2 Sc at 2.76 Å and 2 S at 2.20 to 2.45 Å", "nearest_other_atom_there": "S at 3.09 Å", "nearest_Mn_there_had_they_not_moved": "2.10 Å"}, "size_correction_in_the_barrier_eV": -0.03, "by_the_learned_potential_alone": {"barrier_in_all_three_directions_eV": 0.48, "energies_along_the_limiting_hop_without_size_correction_eV": [0.0, 0.14, 0.35, 0.46, 0.51, 0.43, 0.36], "limiting_hop_bows_by_Å": 0.1}}, "ground_state": {"method": "r²SCAN", "program": "dft", "energy_above_hull_meV_per_atom": 94, "magnetic_order": "ferromagnetic"}, "notes_on_the_results": {"notes": ["The supercell has 80 atoms and repeats every 12.7 Å, with the crystal's lattice held. The interstitial is neutral, since the crystal comes out as a metal. If the real one has a gap, its interstitial may be charged, and have another barrier.", "As the potential relaxes it, without DFT, the interstitial can rest in several forms. Form A is a pair of S atoms 2.07 Å apart, in place of one on a site of S1. Form B, which is 0.21 eV higher, is a pair of S atoms 2.08 Å apart, in place of one on a site of S2. Form C, which is 0.30 eV higher, is at (0.25, 0.16, 0.84), with 3 Sc at 2.47 to 2.76 Å and 2 S at 2.18 to 2.38 Å. Form D, which is 0.31 eV higher, is a pair of S atoms 2.07 Å apart, in place of one on a site of S2.", "The path also needs 1 other kind of hop, with a lower saddle, which this calculation left to the potential.", "The supercell's net moment is 32.0 μB with the interstitial at rest, and 32.0 at the saddle. Each was started from one pattern of spins, and other states of the spins or orbitals, which weren't searched, could shift the barrier.", "On the potential's interstitial and saddle, r²SCAN found forces of 0.07 eV/Å (rms). Relaxing them in r²SCAN moved atoms by up to 0.09 Å. That took 2 steps for the interstitial and 3 steps for the saddle.", "Of 33 candidate hops, the potential has a finished band for 20. The search dropped 3 of the 33 beforehand, for lying over about 5 eV halfway or for sliding to another resting place. With no correction for the cell's size, it has the limiting hop's top at 0.51 eV. The lowest hops that this calculation left to the potential are one from form A to form C, in which 2 atoms move together, by 1.02 and 0.84 Å, with its top at 0.30 eV; one from form A to form B, in which 3 atoms move together, by 1.84, 1.02 and 0.81 Å, at 0.61 eV; one from form A to form D, in which 3 atoms move, but not in step, by 1.88, 1.02 and 0.84 Å, at 0.61 eV. Those with no finished band include one from form B to form B, in which 3 atoms move, by 2.77, 1.33 and 0.81 Å, whose roughly relaxed middle lies at 0.72 eV.", "The easiest path takes 0.60 eV, by a calculation that rests partly on structures which only the potential relaxed.", "In the supercell the potential has 0.51 eV for the saddle that limits its own easiest path, and on the same structures, with no atom moved, a second potential, MACE-MPA-0, has 0.52 eV.", "The remaining notes are on the crystal's structure and ground state.", "The Mn ions lie on a symmetry axis and, by a rough count from the net moment, may have their d level partly filled. Uniform strains that split it led to no clearly lower state, but no run started from a Jahn–Teller distortion that alternates from ion to ion. So r²SCAN could have missed a gap that needs such a distortion, or an order of the orbitals or charges."]}, "run_times": {"this_property": ["The learned potential PET-OMat, relaxations and nudged elastic bands for an interstitial's hops, then single points of the smaller cell in MACE-MPA-0 (81 atoms, at least 20 paths, minima and saddles relaxed again with 321 atoms): 34 min on 16 vCPUs (Intel Xeon).", "The learned potential PET-OMat, finite-difference Hessian to precondition DFT's steps, 5 runs (81 atoms): 39 to 55 s each on 4 vCPUs (AMD EPYC), summing to 3.7 min.", "r²SCAN single point, 15 runs (81 atoms, 50 k-points, spin-polarised): 3.0 to 14 min each on 16 vCPUs, summing to 1.9 h.", "Together these used 39 vCPU-hours."]}}